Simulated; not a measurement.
{"formula": "YbB6", "space_group": "Pm-3m", "property": "relaxed structure and ground state", "method": {"name": "revPBE+D3", "program": "dft", "in_general": "The crystal is relaxed with density functional theory in a plane-wave PAW code, using revPBE+D3, with spin. That is revPBE, a GGA functional, with the D3(BJ) correction for dispersion forces. DFT starts from a learned potential's guess (PET-MAD or PET-OMat) where that lies near the starting structure, and from the starting structure too where the guess goes far. A few collinear magnetic orders are tried wherever a moment survives, and the relaxation keeps the starting symmetry unless such an order lowers it. All this is at 0 K, for perfectly ordered crystals, without zero-point energy, spin–orbit coupling or a Hubbard U."}, "notes": ["Yb's 4f electrons are in the valence. Functionals often place such levels poorly, and we haven't tested revPBE+D3 on them."], "values": {"volume_Å3_per_atom": 9.73, "density_g_per_cm3": 5.8, "formation_energy_eV_per_atom": -0.426, "band_gap_eV": 0.0, "magnetic_order": "none"}, "structure": {"cell": {"a": 4.084}, "sites": [["Yb", "1a", 0, 0, 0], ["B", "6f", 0.1998, 0.5, 0.5]], "relaxed_in": "revPBE+D3", "starting_structure": "a calculated one from the Materials Project", "before_relaxation": {"space_group": "Pm-3m", "cell": {"a": 4.128}, "sites": [["Yb", "1a", 0, 0, 0], ["B", "6f", 0.2014, 0.5, 0.5]]}}, "notes_on_the_results": {"notes": ["Relaxed YbB₆: space group Pm-3m, 7 atoms in the primitive cell, 9.73 Å³ per atom, 5.80 g/cm³", "Neighbours: Yb has 24 B at 3.00 Å. B has 5 B (1 at 1.63 and 4 at 1.73 Å) and 4 Yb at 3.00 Å.", "Formation energy: −0.426 eV per atom, from fcc Yb (space group Fm-3m) and α-rhombohedral B (space group R-3m).", "Magnetism: no moments survive from a start with parallel spins.", "Band gap (revPBE+D3): none, as the valence and conduction bands overlap, by at least 0.03 eV. The density of states at the Fermi level, averaged over about 0.1 eV, is 0.25 per eV per atom."]}, "run_times": {"this_calculation": ["revPBE+D3 single point, 5 runs (7 atoms): from 1 s (864 k-points) to 2 s (500 k-points, spin-polarised, light settings) on 4 vCPUs, summing to 7 s.", "revPBE+D3 relaxation (7 atoms, 256 k-points, 6 steps): 4 s on 4 vCPUs (AMD EPYC).", "revPBE+D3 single point with band energies, 3 runs (7 atoms, 686 k-points): from 2 s (bands at 31 k-points) to 5 s (bands at 387 k-points) on 4 vCPUs (AMD EPYC), summing to 10 s.", "s-dftd3, D3 dispersion energies at several volumes (7 atoms): 1 s on 4 vCPUs (Intel Xeon).", "Together these used 88 vCPU-seconds."]}}